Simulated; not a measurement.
{"formula": "AgPS3", "space_group": "C2/m", "property": "Bader charges", "method": {"name": "r²SCAN, with Bader's analysis of the density", "program": "our DFT code", "known_error": "In our tests on over 100 crystals, our DFT code's and VASP's mean charges of an element differed by 0.01 e in the median, and by about 0.3 e at most, in perchlorates, where our DFT code's match a calculation with all the electrons."}, "notes": ["Sites are numbered by element in the order of the structure's list, and are given only where an element's atoms differ by 0.05 e or more.", "A Bader charge is not an oxidation state: in a salt it's usually smaller, and in an alloy it also counts how the atoms share the space.", "Our own script averages the atoms' charges, and gives any maximum of the density on a bond between two like atoms of a non-metal or metalloid to those atoms.", "The remaining notes are on the crystal's structure and ground state.", "r²SCAN puts Cu's and Ag's filled d levels too high, so such a compound's gap is typically 0.6 to 1.1 eV too narrow, and can close."], "caution": "The crystal's structure or ground state is in some doubt; see the notes after the results.", "values": {"mean_charges_e": {"Ag": 0.49, "P": 1.55, "S": -0.68}, "charges_of_unlike_sites_e": {"S1": -0.55, "S2": -0.74, "S3": -0.75}, "mean_basin_volumes_Å3": {"Ag": 21.4, "P": 10.3, "S": 26.5}}, "structure": {"cell": {"a": 11.596, "b": 7.023, "c": 7.058, "beta": 129.25}, "sites": [["Ag", "4g", 0, 0.2298, 0], ["P", "4i", 0.1524, 0, 0.5886], ["S", "4h", 0, 0.2215, 0.5], ["S", "4i", 0.2, 0, 0.3599], ["S", "4i", 0.3228, 0, 0.9469]], "relaxed_in": "r²SCAN", "starting_structure": "a measured one from the Crystallography Open Database"}, "ground_state": {"method": "r²SCAN", "program": "our DFT code", "energy_above_hull_meV_per_atom": 6, "magnetic_order": "none"}, "notes_on_the_results": {"notes": ["The remaining notes are on the crystal's structure and ground state.", "Its volume ends 5% larger than in the measured structure from which it began, which is beyond the usual error."]}, "run_times": {"this_property": ["Our DFT code, r²SCAN single point with Bader charges (10 atoms, 192 k-points): 19 s on 4 vCPUs (Intel Xeon)."]}}